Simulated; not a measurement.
{"series": "The residual resistivity of NiAl (CsCl type) with F on sites of Ni", "what_changes": "their number", "about": "These values are gathered from the members' own records, and the series may have further members that aren't given here. A pair of members is compared in the methods that have both. The methods disagree on it if two put it in opposite orders, each by more than any stated margin, and it's otherwise too close to tell if one is within that margin. Signs are counted likewise. A percentage is null where the mean size is within the margin. Agreement between methods doesn't show that they're right.", "quantities": [{"quantity": "the residual resistivity, in µΩ·cm", "methods_and_checks": ["The Kubo–Greenwood formula on plane-wave DFT in VASP, with our own extrapolation from an added scattering rate η to none, in three random supercells of about 200 sites, with their atoms at rest after relaxations by a learned potential and then PBEsol. The cells' scatter leaves a value unsure by several per cent or more, in all the methods alike, so close members' order is unsure. We didn't calculate whether a crystal would hold so much disorder. We compared about 680 of our results with about 3 defects for each 100 sites, in PBEsol, with the dilute limit by another method and program, which they needn't match exactly. In hosts with ample carriers, about 530 defects with no spin gave a median of 0.99 times that limit, with four fifths between 0.78 and 1.22 times, and all between 0.3 and 2.5. Another 70 weak scatterers, whose limit is under 5 µΩ·cm, gave 0.8 to 2.3 times, and 34 that were run with spin 0.2 to 1.9. In semimetals and other hosts with few carriers, 46 gave 0.1 to 3.3 times. That leaves out the cases that we call unresolved and ten whose guests lay in another place, and no larger amount was compared. The functionals share these errors, so their spread is no bound on them. This method narrowly passed its lab check on crystals. r²SCAN (or PBEsol, for three with moments) was off by a factor of 1.32 on average, where our limit for passing is 1.35, against the measured residual resistivities of 21 crystals with 2 to 26% of vacancies or solutes. It gave 0.6 to 1.3 times the measured value, but 3.5 times for one nitride whose perfect crystal is unstable. It put in the right order all ten pairs that differ only in amount, and whose measured values differ by over 20%. None had interstitials or exchanged atoms, and none was of NiAl, TiN, Ru, Mo, Rh or Ir."], "members": [{"member": "2.8 for each 100 of all its sites, which is 6% of its Ni sites", "note": "In the relaxation up to 6 of a cell's atoms on sites moved by over 0.6 Å, so many of its defects may have changed their form, and the name says only how they began.", "r²SCAN": 30.8, "PBEsol": 29.2, "LDA": 28.7}, {"member": "6.1 for each 100 of all its sites, which is 12% of its Ni sites", "note": "In the relaxation up to 13 of a cell's atoms on sites moved by over 0.6 Å, so many of its defects may have changed their form, and the name says only how they began.", "r²SCAN": 62.9, "PBEsol": 59.4, "LDA": 58.4}, {"member": "11.8 for each 100 of all its sites, which is 24% of its Ni sites", "note": "In the relaxation up to 12% of a cell's atoms on sites moved by over 0.6 Å, so the lattice has partly rebuilt itself, and the name says only how it began.", "r²SCAN": 120.0, "PBEsol": 112.0, "LDA": 110.0}], "agreement": {"margin": 2.0, "all methods": {"on_each_member's_sign": {"agree": 3, "disagree": 0}, "on_each_pair's_order": {"agree": 3, "disagree": 0}}, "PBEsol against r²SCAN": {"on_each_member's_sign": {"agree": 3, "disagree": 0}, "on_each_pair's_order": {"agree": 3, "disagree": 0}, "mean_difference": -4.37, "mean_absolute_difference_as_percent_of_the_mean_size": 6.1, "mean_absolute_difference_in_changes_between_members_as_percent_of_their_mean_size": 7.2}, "LDA against r²SCAN": {"on_each_member's_sign": {"agree": 3, "disagree": 0}, "on_each_pair's_order": {"agree": 3, "disagree": 0}, "mean_difference": -5.53, "mean_absolute_difference_as_percent_of_the_mean_size": 7.8, "mean_absolute_difference_in_changes_between_members_as_percent_of_their_mean_size": 8.9}}}]}